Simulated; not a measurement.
{"formula": "Ca3ZrNb2N6", "space_group": "C2/m", "property": "electric field gradients and quadrupole couplings", "method": {"name": "r²SCAN", "program": "dft", "known_error": "In our tests on 74 crystals, 83 quadrupole couplings of various elements lay typically 10% from the measured ones, and within 25% four times in five, though small ones can be far off."}, "notes": ["The gradients are for atoms at rest. Vzz is the tensor's principal value of largest size. A coupling is the size of eQVzz/h, for the isotope's tabulated quadrupole moment Q (Stone, IAEA, INDC(NDS)-0833, 2021). A site's number counts its element's sites in the structure's order."], "values": {"sites": {"Ca1": {"Vzz_1e21_V_per_m2": -2.69, "asymmetry": 0.22, "isotope": "43Ca", "quadrupole_coupling_size_MHz": 2.65, "highest_NQR_line_MHz": 0.566}, "Ca2": {"Vzz_1e21_V_per_m2": -2.53, "asymmetry": 0.16, "isotope": "43Ca", "quadrupole_coupling_size_MHz": 2.49, "highest_NQR_line_MHz": 0.533}, "Zr": {"Vzz_1e21_V_per_m2": 1.2, "asymmetry": 0.05, "isotope": "91Zr", "quadrupole_coupling_size_MHz": 5.1, "highest_NQR_line_MHz": 1.53}, "Nb": {"Vzz_1e21_V_per_m2": -1.32, "asymmetry": 0.03, "Vzz_axis": "at 57° to its shortest bond (to N)", "isotope": "93Nb", "quadrupole_coupling_size_MHz": 10.2, "highest_NQR_line_MHz": 1.7}, "N1": {"Vzz_1e21_V_per_m2": -0.51, "asymmetry": 0.48, "isotope": "14N", "quadrupole_coupling_size_MHz": 0.252, "highest_NQR_line_MHz": 0.219}, "N2": {"Vzz_1e21_V_per_m2": -0.56, "asymmetry": 0.47, "isotope": "14N", "quadrupole_coupling_size_MHz": 0.277, "highest_NQR_line_MHz": 0.241}}}, "structure": {"cell": {"a": 5.574, "b": 9.651, "c": 5.856, "beta": 108.49}, "sites": [["Ca", "2a", 0, 0, 0], ["Ca", "4g", 0, 0.3331, 0], ["Zr", "2d", 0, 0.5, 0.5], ["Nb", "4h", 0, 0.1666, 0.5], ["N", "4i", 0.2305, 0, 0.714], ["N", "8j", 0.2416, 0.3297, 0.7139]], "relaxed_in": "r²SCAN", "starting_structure": "a calculated one from the Alexandria database"}, "ground_state": {"method": "r²SCAN", "program": "dft", "energy_above_hull_meV_per_atom": 23, "magnetic_order": "none"}, "notes_on_the_results": {"notes": ["By Löwdin's projections, Nb's d orbitals hold 3.54 electrons, and dxy + dx²−y² − (dxz + dyz)/2 − dz² is −0.11, with z along the axis of Vzz. These counts move charge from anions to cations, so they compare only between sites with like neighbours, and to about 0.03 electron. A positive imbalance makes Vzz more positive, but uneven p orbitals, which aren't counted, often outweigh it.", "At Ca1, Ca2, Zr, N1 and N2, a coarser mesh of k-points may change the gradient by up to a quarter, or by 0.04 × 10²¹ V/m² where it is small."]}, "run_times": {"this_property": ["r²SCAN single point with electric field gradients, 2 runs (12 atoms): 9 s (648 k-points) and 20 s (1,440 k-points) on 16 vCPUs (AMD EPYC).", "r²SCAN single point (12 atoms, 648 k-points): 15 s on 16 vCPUs (AMD EPYC).", "Together these used 12 vCPU-minutes."]}}